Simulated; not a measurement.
{"formula": "CrSb2", "space_group": "Pnnm", "property": "sound speeds, the Debye temperature, and rough estimates of the thermal conductivity", "method": {"name": "Christoffel's equation for sound, starting from the crystal as relaxed in optB86b-vdW", "program": "VASP 6.6.1", "run_in": "optB86b-vdW", "by_quantity": ["Debye temperature, longitudinal speed of sound, transverse speed of sound: optB86b-vdW, from the elastic constants"], "in_general": "The elastic constants, from strained cells in the ground state's own method, give the speeds and the Debye temperature. Cahill's model gives the conductivity of a glass, and Slack's formula a rough one for the crystal, with no scattering calculated and the anharmonicity guessed from Poisson's ratio. In our test on 51 measured crystals, with r²SCAN's elastic constants, Slack's was typically off by a factor of 2.6, either way. The ground state's own program gives the stresses. Our own scripts fit the elastic constants to them, and apply the published formulas."}, "values": {"longitudinal_sound_speed_of_a_polycrystal_in_km/s": 4.39, "shear_sound_speed_of_a_polycrystal_in_km/s": 2.59, "Debye_mean_of_the_sound_speeds_in_km/s": 2.84, "highest_sound_speed_in_any_direction_in_km/s": 4.9, "lowest_sound_speed_in_any_direction_in_km/s": 2.02, "acoustic_impedance_of_a_polycrystal_in_MRayl": 31.8, "Debye_temperature_from_the_elastic_constants_in_K": 299, "least_lattice_thermal_conductivity_at_300_K_by_Cahill's_model_in_W/(m_K)": 0.63, "lattice_thermal_conductivity_at_300_K_by_Slack's_formula_in_W/(m_K)": 12.1}, "structure": {"cell": {"a": 6.006, "b": 6.863, "c": 3.291}, "sites": [["Cr", "2a", 0, 0, 0], ["Sb", "4g", 0.1823, 0.3623, 0]], "relaxed_in": "optB86b-vdW", "starting_structure": "a measured one from the Crystallography Open Database"}, "notes_on_the_results": {"notes": ["Sound, from the elastic constants by VASP's optB86b-vdW: in a polycrystal 4.39 km/s lengthwise and 2.59 in shear, from a bulk modulus of 74.9 GPa, a shear modulus of 48.6 GPa and a density of 7.23 g/cm³. Its acoustic impedance is 31.8 MRayl.", "The three waves' speeds in km/s are 4.46, 3.11 and 2.79 along a; 4.69, 3.11 and 2.02 along b; 4.12, 2.79 and 2.02 along c. Over all directions they range from 2.02 to 4.90.", "Debye temperature: 299 K, from a mean speed of 2.84 km/s, which is over the single crystal's directions and weights the slowest waves most.", "Cahill's model gives 0.63 W/(m K) at 300 K for the conductivity that its lattice would have as a glass, which is roughly the least that it could have.", "Slack's formula gives 12 W/(m K) at 300 K, for 6 atoms in the primitive cell and a Grüneisen parameter of 1.42, which is only guessed from Poisson's ratio, 0.23. No scattering of phonons was calculated."]}, "run_times": {"this_calculation": ["The learned potential PET-OMat, finite-difference Hessian to precondition DFT's relaxation, 9 runs (12 atoms): 8 to 9 s each on 4 vCPUs (Intel Xeon), summing to 77 s.", "VASP, optB86b-vdW relaxation in a fixed cell for the elastic constants, 9 runs (12 atoms, 504 k-points, spin-polarised): from 38 min (2 steps) to 5.3 h (5 steps) on 16 vCPUs, summing to 17 h.", "Together these used 275 vCPU-hours."]}}